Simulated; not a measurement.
{"formula": "Li4OsTcO6", "space_group": "C2", "property": "magnetic ground state among collinear orders", "method": {"name": "r²SCAN", "program": "dft", "known_error": "On insulators without a U in our tests, it told rightly whether a magnet has a net moment or is an antiferromagnet in 124 of 135, missed measured ordered moments by 0.4 μB on average, and gave an order to 9 of 22 that really have none. Its competing phases and elements may have used any of our builds. Put on one zero, their energies agreed within 0.13 meV per atom in nine of ten, but about one magnetic run in fifty ended in another state."}, "notes": ["The moments are spins alone, and a site's is that within a sphere whose radius is about 0.4 of its atom's shortest bond. That holds only a third to three quarters of a 4d or 5d ion's spin.", "A label such as O1 counts that element's sites, in the structure's order.", "The values with spin–orbit coupling rest on a further run, with no atom moved and the spins started along c. All the others leave it out.", "The magnetic orders were compared without spin–orbit coupling, which is strong on Os, and can change which is lowest."], "caution": "Some of these results are doubtful; see the notes after them.", "values": {"magnetic_order": "antiferromagnetic", "kind_of_order_is_decided_in_this_method": true, "net_moment_μB_per_formula_unit": 0.0, "site_moments_μB": {"Os": [0.48, -0.48], "Tc": [1.18, -1.18], "O1": [0.05, -0.05, 0.03, -0.03], "O2": [0.11, -0.11, 0.07, -0.07], "O3": [0.04, -0.04]}, "with_spin_orbit": {"sizes_of_spin_moments_μB": {"Os": 0.46, "Tc": 1.18}}, "without_it_on_the_same_k_points": {"sizes_of_spin_moments_μB": {"Os": 0.48, "Tc": 1.18}}, "list_of_orders": [{"order": "the ground state's order (spins opposed in all of the Os–Tc pairs at 2.46 Å, half at 3.11 Å, all of the Os–Os pairs at 5.18 Å and none at 5.22 Å)", "energy_meV_per_magnetic_atom": -61}, {"order": "spins opposed in all of the Os–Tc pairs at 2.46 Å, half at 3.11 Å, all of the Os–Os pairs at 5.18 Å and all at 5.22 Å", "energy_meV_per_magnetic_atom": -59}, {"order": "spins opposed in all of the Os–Tc pairs at 2.46 Å, all at 3.11 Å, none of the Os–Os pairs at 5.18 Å and all at 5.22 Å", "energy_meV_per_magnetic_atom": -0.1}, {"order": "Os opposed to Tc (spins opposed in all of the Os–Tc pairs at 2.46 Å, all at 3.11 Å, none of the Os–Os pairs at 5.18 Å and none at 5.22 Å)", "energy_meV_per_magnetic_atom": 0}]}, "structure": {"cell": {"a": 5.188, "b": 8.374, "c": 5.227, "beta": 109.96}, "sites": [["Li", "2a", 0, 0.0024, 0], ["Li", "2a", 0, 0.3342, 0], ["Li", "2a", 0, 0.6633, 0], ["Li", "2b", 0, 0.5, 0.5], ["Os", "2b", 0, 0.1494, 0.5], ["Tc", "2b", 0, 0.8493, 0.5], ["O", "4c", 0.2455, 0.4997, 0.2349], ["O", "4c", 0.2479, 0.3249, 0.7224], ["O", "4c", 0.2467, 0.6716, 0.7242]], "relaxed_in": "r²SCAN", "starting_structure": "a calculated one from the Open Quantum Materials Database"}, "ground_state": {"method": "r²SCAN", "program": "dft", "energy_above_hull_meV_per_atom": 38}, "notes_on_the_results": {"notes": ["By their coarse meshes of k-points, the list's energies can be several meV off.", "Spins are opposed in half of the Tc–Tc pairs at 4.93 Å and in all at 5.19 Å. The spins form alternating (110) layers, 4.2 Å apart.", "This is the lowest state found from 13 collinear starts. The list's distances and energies, per Tc, are from rougher runs with fewer k-points, on the structure to which parallel spins first relaxed. With the two compared states relaxed and with the full k-points, this state lies 12.6 meV per Tc below the state that parallel spins led to. Some spins of a parallel start turned over by themselves, so there is no relaxed parallel state to compare with. The list leaves out further states, from +2.1 up. In the list, the state at 0 is a metal.", "The state that parallel spins led to gains 121 meV per Tc by a distortion that changes the crystal's symmetry, to which an opposed order led, and the comparison allows for that.", "In its magnetic order, a distortion strains the crystal by up to 0.3% and shifts atoms by up to 0.04 Å, which is averaged out in the structure that is given.", "Without a U, the gap in r²SCAN of a compound with moments on an open d shell can be several times too narrow."]}}